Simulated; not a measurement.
{"formula": "HgScI3", "space_group": "C2/m", "property": "electric field gradients and quadrupole couplings", "method": {"name": "r²SCAN+rVV10", "program": "dft", "known_error": "These runs use's own PAW data, which differ from the ground state's."}, "notes": ["The gradients are for atoms at rest. Vzz is the tensor's principal value of largest size. A coupling is the size of eQVzz/h, for the isotope's tabulated quadrupole moment Q (Stone, IAEA, INDC(NDS)-0833, 2021). A site's number counts its element's sites in the structure's order.", "Spin–orbit coupling is left out, which can move the gradients at and beside Hg and I. In our tests it moved some heavy elements' by next to nothing, and Bi's in Bi₂Se₃ by over half.", "We haven't compared a gradient at Hg with measurement, so the known error doesn't cover it.", "The remaining notes are on the crystal's structure and ground state.", "The gap of a halide in r²SCAN+rVV10 is typically 25 to 35% too narrow, by our tests."], "structure": {"cell": {"a": 7.188, "b": 12.294, "c": 9.535, "beta": 102.96}, "sites": [["Hg", "4g", 0, 0.1465, 0], ["Sc", "4h", 0, 0.3321, 0.5], ["I", "4i", 0.2946, 0, 0.3185], ["I", "8j", 0.2279, 0.1717, 0.6808]], "relaxed_in": "r²SCAN+rVV10", "starting_structure": "a calculated one from the Open Quantum Materials Database"}, "values": {"sites": {"Hg": {"Vzz_1e21_V_per_m2": 2.07, "asymmetry": 0.16, "Vzz_axis": "at 90° to its shortest bond (to Hg)", "isotope": "201Hg", "quadrupole_coupling_size_MHz": 19.4, "highest_NQR_line_MHz": 9.73}, "Sc": {"Vzz_1e21_V_per_m2": -0.37, "asymmetry": 0.22, "isotope": "45Sc", "quadrupole_coupling_size_MHz": 1.98, "highest_NQR_line_MHz": 0.422}, "I1": {"Vzz_1e21_V_per_m2": -21.4, "asymmetry": 0.04, "isotope": "127I", "quadrupole_coupling_size_MHz": 355, "highest_NQR_line_MHz": 107}, "I2": {"Vzz_1e21_V_per_m2": -19.3, "asymmetry": 0.14, "isotope": "127I", "quadrupole_coupling_size_MHz": 320, "highest_NQR_line_MHz": 95.8}}}, "ground_state": {"method": "r²SCAN+rVV10", "program": "dft", "energy_above_hull_meV_per_atom": 95, "magnetic_order": "none"}, "notes_on_the_results": {"notes": ["The remaining notes are on the crystal's structure and ground state.", "The crystal's relaxation began in space group P-1 with 10 atoms in the primitive cell, and ended within 0.03 Å of the higher symmetry of space group C2/m."]}, "run_times": {"this_property": ["r²SCAN+rVV10 single point with electric field gradients (10 atoms, 120 k-points): 36 s on 4 vCPUs (Intel Xeon)."]}}